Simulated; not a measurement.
{"formula": "Ca2CuO3", "space_group": "Immm", "property": "the elastic constants, and the bulk, shear and Young's moduli", "method": {"name": "small strains, starting from the crystal as relaxed in revPBE", "program": "our DFT code", "run_in": "revPBE", "as_run": ["Our DFT code strained the relaxed crystal, in revPBE."], "by_quantity": ["bulk modulus: revPBE, Hill's mean"], "in_general": "The cell is strained slightly along each independent direction, its atoms are relaxed, and the elastic constants are read from the stresses, in the ground state's own method and magnetic order. The moduli are Hill's means for a dense polycrystal at 0 K. They say how a perfect crystal gives at first, and nothing of when it yields or breaks. Our DFT code, VASP or ABINIT gives the forces and stresses, and our own scripts fit the constants to them. Outside our DFT code they also relax the atoms, and they correct VASP's stress for its cutoff."}, "notes": ["Our DFT code strained the relaxed crystal, in revPBE."], "structure": {"cell": {"a": 3.329, "b": 3.862, "c": 12.276}, "sites": [["Ca", "4i", 0, 0, 0.3508], ["Cu", "2a", 0, 0, 0], ["O", "2d", 0.5, 0, 0.5], ["O", "4i", 0, 0, 0.1606]], "relaxed_in": "revPBE", "starting_structure": "a measured one from the Crystallography Open Database"}, "values": {"bulk_modulus_in_GPa": 102, "shear_modulus_in_GPa": 56, "Young's_modulus_in_GPa": 141}, "notes_on_the_results": {"notes": ["Elastic constants in GPa (atoms relaxed under strains of about 1%, x along a and y in the plane of a and b, averaged over magnetic domains): C₁₁ = 163, C₁₂ = 24.4, C₁₃ = 41.7, C₂₂ = 220, C₂₃ = 108, C₃₃ = 224, C₄₄ = 95.9, C₅₅ = 39.5, C₆₆ = 28.5.", "A polycrystal, by Hill's mean: bulk modulus 102 GPa, shear modulus 55.6 GPa, Young's modulus 141 GPa, Poisson's ratio 0.27."]}, "run_times": {"this_calculation": ["Our DFT code, revPBE relaxation in a fixed cell for the elastic constants, 9 runs (12 atoms, 11×11×11 k-mesh, spin-polarised): from 28 s (2 steps) to 3.2 min (5 steps) on 16 vCPUs, summing to 15 min."]}}